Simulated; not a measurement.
{"formula": "MnZrSe3", "space_group": "C2/m", "property": "relaxed structure and formation energy", "method": {"name": "r²SCAN", "program": "dft", "known_error": "On compounds other than oxides and halides in our tests, it missed measured formation enthalpies by 0.06 eV per atom and volumes by 1.6% on average. Its competing phases and elements may have used any of our builds. Put on one zero, their energies agreed within 0.13 meV per atom in nine of ten, but about one magnetic run in fifty ended in another state."}, "notes": ["A learned potential took the relaxation's first steps, and DFT finished it. No distortion of lower symmetry was looked for, except any that an order of spins or orbitals brings, so the crystal may be unstable against one.", "The hull is built from a list of measured and predicted phases of these elements, in the same method. Most of those were relaxed by a learned potential and then loosely by DFT, which in a few left the potential's cell as it was.", "In our tests the cohesive energies of 22 transition metals missed by 0.4 eV per atom on average, and a compound carries its elements' errors in proportion.", "A label such as Se1 counts that element's sites, in the structure's order.", "Our list of phases has no other structure of this formula, so none was compared.", "Its gap is called direct or indirect in the zone of the magnetic cell, which is twice as large as the crystal's primitive cell and folds its bands.", "r²SCAN can choose the wrong magnetic order, or give one to a crystal that really has none."], "caution": "Some of these results are doubtful; see the notes after them.", "structure": {"cell": {"a": 6.604, "b": 11.887, "c": 6.619, "beta": 109.81}, "sites": [["Mn", "4g", 0, 0.1636, 0], ["Zr", "4h", 0, 0.3391, 0.5], ["Se", "4i", 0.2522, 0, 0.2524], ["Se", "8j", 0.2459, 0.3201, 0.2496]], "relaxed_in": "r²SCAN", "before_relaxation": {"source": "a calculated one from the Alexandria database", "space_group": "C2/m", "cell": {"a": 6.596, "b": 11.939, "c": 6.634, "beta": 110.24}, "sites": [["Mn", "4g", 0, 0.1652, 0], ["Zr", "4h", 0, 0.3397, 0.5], ["Se", "4i", 0.2448, 0, 0.252], ["Se", "8j", 0.2452, 0.3209, 0.247]]}}, "values": {"formation_energy_eV_per_atom": -1.237, "energy_above_hull_meV_per_atom": 85, "cohesive_energy_eV_per_atom": 4.54, "band_gap_eV": 0.55, "gap_is_direct": true, "least_direct_gap_eV": 0.55, "density_g_per_cm3": 5.2, "volume_Å3_per_atom": 24.44, "magnetic_order": "antiferromagnetic", "kind_of_order_is_decided_in_this_method": true, "net_moment_μB_per_formula_unit": 0.0, "dimensions_of_bonding": 3, "is_polar": false, "nearest_neighbours_Å": {"Mn–Se": 2.65, "Zr–Se": 2.68}, "neighbours": {"Mn": "6 Se (2 at 2.65 and 4 at 2.73 Å) [MnSe₆ octahedron, angles 87 to 93°]", "Zr": "6 Se (2 at 2.68 and 4 at 2.69 Å) [ZrSe₆ octahedron, angles 87 to 94°]", "Se1": "2 Zr at 2.68 Å and 2 Mn at 2.73 Å", "Se2": "2 Mn at 2.65 and 2.73 Å and 2 Zr at 2.69 Å"}, "shortest_distances_of_other_pairs_Å": {"Mn–Zr": 3.8, "Zr–Zr": 3.83, "Mn–Mn": 3.89}, "lowest_mixture_of_other_formulas": [{"formula": "ZrSe2", "space_group": "P-3m1", "share_of_atoms": 0.6, "formation_energy_eV_per_atom": -1.577, "structure_is_from": "the Materials Project"}, {"formula": "MnSe", "space_group": "F-43m", "share_of_atoms": 0.4, "formation_energy_eV_per_atom": -0.94, "structure_is_from": "the Materials Project"}], "energy_above_that_mixture_meV_per_atom": 85}, "notes_on_the_results": {"notes": ["Through its 6 Se, Mn shares edges with 3 Mn and 4 Zr, and corners with 4 Zr. Through its 6 Se, Zr shares edges with 4 Mn and 3 Zr, and corners with 4 Mn.", "The formation energy is relative to antiferromagnetic δ-Mn (lower in r²SCAN than its usual form), ω-Zr (lower in r²SCAN than its usual form) and trigonal Se.", "The MnSe in the mixture lies 40 meV per atom below its usual form, which is in space group Fm-3m (COD 1541251).", "Without a U, the gap in r²SCAN of a compound with moments on an open d shell can be several times too narrow."]}, "run_times": {"relaxation_and_ground_state": ["The learned potential PET-OMat, first guess at the structure, which DFT may not use (10 atoms): 13 s on 4 vCPUs (AMD EPYC).", "r²SCAN single point, 4 runs (10 atoms, spin-polarised): from 12 s to 18 s (both of those: 60 k-points, light settings) on 4 vCPUs (AMD EPYC), summing to 56 s.", "r²SCAN single point, 14 runs (spin-polarised): from 10 s (20 atoms, 30 k-points, light settings) to 40 s (20 atoms, 96 k-points) on 16 vCPUs (AMD EPYC), summing to 3.8 min.", "r²SCAN relaxation (10 atoms, 192 k-points, spin-polarised, 7 steps): 31 s on 16 vCPUs (AMD EPYC).", "r²SCAN single point with band energies, 2 runs (20 atoms, 96 k-points, spin-polarised): 29 s (bands at 8 k-points) and 79 s (bands at 132 k-points) on 16 vCPUs (AMD EPYC).", "Together these used 1.7 vCPU-hours."]}}